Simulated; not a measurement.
{"formula": "HgCd2Se2S", "space_group": "Cmc2_1", "property": "point defect", "of": {"defect": "Li on Hg's site"}, "method": {"name": "r²SCAN+rVV10 supercell at one k-point, searched from several starting structures in PBEsol, corrected for its size, and set against HSE06's band edges", "program": "VASP 6.6.1, with our DFT code for the band edges and the permittivity, and pydefect 0.10.1 for the correction", "known_error": "Twenty-four acceptors' levels were 0.26 eV from measured ones on average, and mostly too deep; formation energies were 0.5 eV off for Schottky and Frenkel pairs, nearly all in halides, and a like calculation of neutral oxygen vacancies was 0.8 eV off."}, "notes": ["Charges from +1 to −1 were calculated, in a supercell of 48 atoms whose images lie 10.2 Å apart. There, at one mean-value k-point, away from Γ, VASP relaxed ten defect structures with PBEsol, and then, with r²SCAN+rVV10, the best at each charge that the defect held. A relaxation stops, often at its first step in the second functional, once it is predicted to gain under 4 meV more in the first or 8 meV in the second, and that gain is counted. One that runs out of steps may have up to 50 meV left. The size correction (after Kumagai and Oba) uses a static permittivity of 11.9 to 12.7 by axis.", "Only the nearest neighbours are listed, so longer bonds may be left out.", "The remaining notes are on the crystal's structure and ground state.", "Without spin–orbit coupling, a narrow gap in r²SCAN+rVV10 of a compound of Sb, Te, Hg or Tl can be too wide as well as too narrow."], "values": {"host_band_gap_eV": 1.2, "stable_charges": [0, -1], "transition_levels": [{"charges": "0/-1", "above_valence_band_eV": 0.04, "below_conduction_band_eV": 1.16, "kind": "shallow acceptor"}], "formation_energy_with_fermi_level_at_valence_band_top_eV": {"+1": 1.56, "0": 0.87, "-1": 0.91}, "formation_energy_with_fermi_level_in_mid_gap_eV": 0.32, "growth_for_these_energies": {"favours_the_defect": "most", "chemical_potentials_from_elements_at_0_K_eV": {"Li": -2.21, "Hg": -0.51}, "in_equilibrium_with": ["the phases into which the crystal would decompose, in its place", "elemental Se", "solid CdS from the Materials Project", "solid CdSe from the Materials Project", "solid HgSe from the Materials Project", "solid Li₂S from the Materials Project"]}}, "structure": {"cell": {"a": 12.792, "b": 7.381, "c": 6.971}, "sites": [["Hg", "4a", 0, 0.1589, 0], ["Cd", "8b", 0.162, 0.328, 0.4823], ["Se", "8b", 0.166, 0.3331, 0.8616], ["S", "4a", 0, 0.1644, 0.3664]], "relaxed_in": "r²SCAN+rVV10", "starting_structure": "a calculated one from the Alexandria database"}, "ground_state": {"method": "r²SCAN+rVV10", "program": "our DFT code", "energy_above_hull_meV_per_atom": 29, "magnetic_order": "none"}, "notes_on_the_results": {"notes": ["Aligned by the mean electrostatic potential, HSE06's valence-band top lies 0.29 eV below r²SCAN+rVV10's, and its conduction-band bottom 0.26 eV above r²SCAN+rVV10's, whose gap is 0.64 eV with the supercell's settings. These values leave out spin–orbit coupling, which narrows the ground state's gap by 0.07 eV. Unless it is said below, a deep level stays put while those edges move, so its depth changes by that edge's shift.", "The level (0/−1) is shallow: no deeper state of its hole was found by a search that began in PBEsol, and a hydrogen-like model with a calculated band mass of 0.45 free-electron masses binds it by roughly 0.04 eV. No positive state was found to be stable in the gap (though the crossing (+1/−1) lies only 0.32 eV inside the valence band).", "At a charge of −1, it has 2 S at 2.44 Å and 2 Se at 2.56 Å, where Hg had 2 S at 2.56 Å and 2 Se at 2.66 Å.", "At a charge of +1 it or the atoms near it can rearrange, but the best such structure that was found misses being stable by 0.69 eV where it comes nearest: it has 2 S at 2.33 to 2.43 Å and 2 Se at 2.37 Å, where Hg had 2 S at 2.56 Å and 2 Se at 2.66 Å, and lies 0.6 Å off the site, and one S atom has moved 1.2 Å towards the defect's site, and two S have formed a bond of 2.12 Å.", "These energies put the crystal 29 meV per atom above its competing phases of other formulas, which is within the functional's error, so it is taken as level with them, which narrows the chemical potentials' range or fixes them.", "With the Fermi level less than 0.28 eV below the conduction-band bottom its energy is below zero, so it would form until it had pushed the Fermi level back."]}, "run_times": {"this_property": ["Our DFT code, r²SCAN single point, 2 runs (12 atoms): 11 s (36 k-points) and 65 s (120 k-points) on 4 vCPUs.", "Our DFT code, r²SCAN single point with band energies (12 atoms, 72 k-points, bands at 84 k-points): 24 s on 16 vCPUs (AMD EPYC).", "Our DFT code, r²SCAN single point with band energies, 2 runs (12 atoms, bands at 4 k-points): 29 s (64 k-points) and 42 s (72 k-points) on 4 vCPUs.", "Our DFT code, HSE06 single point (12 atoms, 60 k-points): 2.4 min on 16 vCPUs (AMD EPYC).", "Our DFT code, r²SCAN DFPT Γ-point phonons, permittivity and Born charges with their ground state (12 atoms, 120 k-points, further k-points of its own for the field's response): 3.2 min on 16 vCPUs (AMD EPYC).", "pydefect, finite-size charge corrections, 9 runs: 2 s each on 4 vCPUs, summing to 18 s.", "Its runs, timed or not, include those on the perfect crystal, and any on an element, but not those behind its hull of competing phases."]}}